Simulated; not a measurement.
{"step": "C2H5* → CH3* + CH2*", "face": "Ir(111)", "about": "Part of a network of reactions for the thermal atomic layer deposition of Ir on itself. The slab was cut from the crystal at rev-vdW-DF2's lattice (a = 3.859 Å), and is 11.1 Å thick, with its lowest 67% of atoms held. In rev-vdW-DF2's tests of this slab with Cl, CO and an adatom, a finer k-mesh than the energies' moved an energy of adsorption by up to 0.02 eV (1.0%), a wider cell (where the site was the same) by 0.05 eV (2.3%), and more held layers by 0.06 eV (2.9%), where the percentages are of those energies' mean size.", "method": "Plane-wave PAW DFT in our DFT code. rev-vdW-DF2 made the structures and vibrations, from starts that learned potentials proposed, and r²SCAN+rVV10, optB88-vdW and RPBE are single points on those structures. optB88-vdW is close kin to rev-vdW-DF2, so their agreement shows little, and RPBE has no dispersion, so it binds large fragments too weakly. A star marks what is adsorbed. Each fragment is alone in its cell on a clean face, where a film that grows is crowded and rough. Energies are electronic, with no zero-point energy unless they say so. The slab is Ir96, with its lowest 64 atoms held, in a cell of 1.03 nm² by 27.5 Å, with a dipole correction. Its k-mesh is 2×2 shifted for structures and 3×3 shifted for energies, which are extrapolated from a Gaussian smearing of 0.2 eV. Each energy had a search for lower electronic states. rev-vdW-DF2's also tested for a magnet, and the other methods have spin only where it found one. Wavenumbers are with the slab held still, so by the reduced mass the stretch of a bond to one of its atoms is too low, by up to about half where that atom is much the lighter. Reactants and products are each at their lowest found, and apart, from runs that aren't among those timed here. Atoms count as bonded within 1.22 times the sum of their covalent radii plus 0.1 Å, and hollows of different stacking aren't told apart.", "search": "The learned potential PET-MAD began 18 scans and 40 guesses with the bonds half made, and refined the lowest, which it also tried at 24 other places. DFT tried 2 of the lowest paths, and a lower one may exist. Moves between sites and conformers are taken to be faster than the step. One calculator jumped between all these structures, which is the likely cause of any warning on its trajectory's energy.", "known_errors": ["Against 15 barriers of small molecules on Ru, Rh, Ir and NiAl, derived from measurements (three are those of functionals that match molecular beams, one of them RPBE), the mean absolute error was 0.41 eV (46% of the mean size) in rev-vdW-DF2, 0.50 (55%) in r²SCAN+rVV10, 0.35 (39%) in optB88-vdW and 0.16 (18%) in RPBE. On average rev-vdW-DF2 put the 7 from the gas 0.56 eV (77%) too low, the 5 splittings on the surface 0.29 eV (31%) too low and the 3 recombinations 0.28 eV (22%) too high. In rev-vdW-DF2, 29 differences between them of over 0.2 eV (0.87 on average) were 58% off, and 86% had the right sign. So rev-vdW-DF2 missed our pass mark (0.2 eV and 25%, with differences under 50% off and 85% right in sign). RPBE met it. Trends between faces are barely tested. No measured case had a halogen, a precursor or a large ligand, or was on Mo or a silicide.", "A random 162 steps were searched again on PET-MAD alone, about three times as hard and from another seed. In rev-vdW-DF2 its top was over 0.1 eV lower (about 14% of a typical barrier) in 24, and that much higher in 11. Only 10 of the lower ones were converged saddles that lead to the products, and those were at most 0.5 eV lower.", "As a test of the program alone, VASP made r²SCAN+rVV10 single points on the same structures for 1099 steps of smaller fragments without spin. Its barriers differed from our DFT code's by a mean 0.004 eV (0.6% of their mean size), and by at most 0.03."], "outcome": "The top is a saddle that was converged on DFT's forces, with a negative curvature along its mode. DFT relaxations from its two sides gave the structures before and after it. Those could stop at 0.05 eV/Å, so either may be a shelf and no true minimum.", "top_above_the_reactants_eV": {"rev-vdW-DF2": 1.4, "r²SCAN+rVV10": 1.41, "optB88-vdW": 1.5, "RPBE": 1.57, "range": "0.17 eV, 12% of their mean size (0.10 eV without RPBE)"}, "reaction_energy_eV": {"rev-vdW-DF2": 0.11, "r²SCAN+rVV10": 0.05, "optB88-vdW": 0.16, "RPBE": 0.23, "range": "0.18 eV, 131% of their mean size (0.11 eV without RPBE)", "signs": "agree"}, "rates": {"about": "By transition-state theory, at kT/h over the highest in free energy of the top and the two sides, with no tunnelling, diffusion or count of equivalent paths. Where two fragments meet, a constant is per site, and is to be multiplied by both coverages. The adsorbate's atoms vibrate harmonically on a rigid slab, with imaginary modes and those under 50 cm⁻¹ raised to that, which understates the entropy of what is loosely bound.", "°C": [200, 300, 400], "forward": {"rev-vdW-DF2_zero_point_change_to_the_top_eV": -0.08, "rev-vdW-DF2_prefactor_over_the_top_at_300_°C_per_s": "8.0e+12", "log10_rate_constant_per_s": {"rev-vdW-DF2": [-1.2, 1.3, 3.1], "r²SCAN+rVV10": [-1.3, 1.2, 3.0], "optB88-vdW": [-2.3, 0.5, 2.4], "RPBE": [-3.0, -0.1, 1.9], "range": [1.8, 1.4, 1.2], "range_without_RPBE": [1.1, 0.8, 0.7]}}, "backward": {"rev-vdW-DF2_zero_point_change_to_the_top_eV": 0.02, "rev-vdW-DF2_prefactor_over_the_top_at_300_°C_per_s": "3.3e+12", "log10_rate_constant_per_s": {"rev-vdW-DF2": [-1.4, 1.0, 2.7], "r²SCAN+rVV10": [-2.2, 0.4, 2.2], "optB88-vdW": [-2.0, 0.6, 2.4], "RPBE": [-1.9, 0.6, 2.4], "range": [0.8, 0.6, 0.5], "range_without_RPBE": [0.8, 0.6, 0.5]}}}, "in_rev-vdW-DF2": {"apart": {"C2H5*": "C to 1 Ir", "CH2*": "C to 2 Ir", "CH3*": "C to 1 Ir"}, "along_the_path": {"before": {"eV_against_the_top_on_the_structures_mesh": -1.35, "parting_C1–C4_Å": 1.52, "bonded": "C to 1 Ir"}, "top": {"eV_against_the_top_on_the_structures_mesh": 0.0, "parting_C1–C4_Å": 1.88, "bonded": "C to 2 Ir; C to 1 Ir"}, "after": {"eV_against_the_top_on_the_structures_mesh": -1.05, "parting_C1–C4_Å": 2.83, "bonded": "C to 2 Ir (×2); H to 1 Ir"}}, "at_the_top": {"bonds_to_the_slab_Å": {"C1–Ir(s)": [2.13, 2.21], "C4–Ir(s)": [2.32]}, "own_bonds_Å": {"C1–H2": 1.09, "C1–H3": 1.1, "C1–C4": 1.88, "C4–H5": 1.11, "C4–H6": 1.1, "C4–H7": 1.09}, "bader_charge_e": -0.07, "bader_charges_e": {"C1": -0.23, "H2": 0.05, "H3": 0.06, "C4": -0.13, "H5": 0.07, "H6": 0.06, "H7": 0.05}, "work_function_eV": {"clean": 5.75, "with_it": 4.99}, "d_band_centre_of_the_bonded_atoms_when_clean_eV": -2.13, "largest_move_of_a_slab_atom_Å": 0.21, "wavenumbers_cm-1": "552i 69 111 151 173 316 485 713 771 870 1000 1062 1215 1344 1363 1381 2767 2957 2997 3040 3096", "structure_Å": "C1 0.00 0.00 1.82; H2 0.66 0.72 2.32; H3 -0.94 -0.13 2.36; C4 0.75 -1.59 2.50; H5 1.47 -2.35 2.14; H6 1.30 -1.02 3.26; H7 -0.13 -2.10 2.88; Ir(s) 0.66 -1.23 0.21; Ir(s) -0.69 1.14 0.06"}}, "run_times": ["a search for a fragment's poses with the learned potential PET-MAD (103 atoms): 162 s on 16 vCPUs (AMD EPYC).", "a search for a step's saddles with the learned potential PET-MAD (103 atoms): 1,141 s on 16 vCPUs (AMD EPYC).", "rev-vdW-DF2 search for a saddle and its ends in our DFT code, with the learned potential PET-MAD choosing the steps (103 atoms): 819 s on 16 vCPUs (AMD EPYC).", "rev-vdW-DF2 relaxation of a slab in our DFT code (96 atoms): 58 s on 16 vCPUs (AMD EPYC).", "rev-vdW-DF2 single point on a slab in our DFT code, with a search for lower electronic states, 3 runs (96 to 103 atoms): 30 to 480 s each on 16 vCPUs (AMD EPYC).", "r²SCAN+rVV10 single point on a slab in our DFT code, with a search for lower electronic states, 2 runs (96 to 103 atoms): 206 to 214 s each on 16 vCPUs (AMD EPYC).", "optB88-vdW single point on a slab in our DFT code, with a search for lower electronic states, 2 runs (96 to 103 atoms): 52 to 66 s each on 16 vCPUs (AMD EPYC).", "RPBE single point on a slab in our DFT code, with a search for lower electronic states, 2 runs (96 to 103 atoms): 39 to 54 s each on 16 vCPUs (AMD EPYC).", "rev-vdW-DF2 force constants of an adsorbate by finite differences in our DFT code, 2 runs (103 atoms): 382 to 478 s each on 16 vCPUs (AMD EPYC)."]}